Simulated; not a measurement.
{"formula": "InGa3N4", "space_group": "Cm", "property": "point defect", "of": {"defect": "Ga on In's site"}, "method": {"name": "r²SCAN supercell at one k-point, searched from several starting structures in PBEsol, corrected for its size, and set against HSE06's band edges", "program": "VASP 6.6.1, with our DFT code for the band edges and the permittivity, and pydefect 0.10.1 for the correction", "known_error": "This sort of defect wasn't checked systematically, but donors' levels deeper than 0.1 eV were 0.4 eV from measured ones on average, and anion vacancies' 0.6 eV; formation energies were 0.5 eV off for Schottky and Frenkel pairs, nearly all in halides, and a like calculation of neutral oxygen vacancies was 0.8 eV off."}, "notes": ["Charges from +2 to −2 were calculated, in a supercell of 72 atoms whose images lie 9.8 Å apart. There, at one mean-value k-point, away from Γ, VASP relaxed 14 defect structures with PBEsol, and then, with r²SCAN, the best at each charge that the defect held. A relaxation stops, often at its first step in the second functional, once it is predicted to gain under 4 meV more in the first or 8 meV in the second, and that gain is counted. One that runs out of steps may have up to 50 meV left. The size correction (after Kumagai and Oba) uses a static permittivity of 10.6 to 11.5 by axis.", "An electron that might trap itself beside it wasn't sought. Only the nearest neighbours are listed, so longer bonds may be left out.", "The remaining notes are on the crystal's structure and ground state.", "The gap in r²SCAN is typically 20 to 30% too narrow, by our tests."], "caution": "Some of these results are doubtful; see the notes after them.", "structure": {"cell": {"a": 12.063, "b": 3.266, "c": 5.681, "beta": 117.8}, "sites": [["In", "2a", 0, 0, 0], ["Ga", "2a", 0.2459, 0, 0.5812], ["Ga", "2a", 0.4981, 0, 0.5038], ["Ga", "2a", 0.7542, 0, 0.0913], ["N", "2a", 0.1994, 0, 0.1997], ["N", "2a", 0.4265, 0, 0.7427], ["N", "2a", 0.6864, 0, 0.6925], ["N", "2a", 0.9374, 0, 0.2919]], "relaxed_in": "r²SCAN", "starting_structure": "an ordered model of a disordered alloy, made by putting other elements into a structure from the Materials Project or the Crystallography Open Database and relaxing it with the learned potential PET-OMat"}, "values": {"host_band_gap_eV": 2.18, "stable_charges": [0], "transition_levels": [], "formation_energy_with_fermi_level_at_valence_band_top_eV": {"0": -0.46}, "formation_energy_with_fermi_level_in_mid_gap_eV": -0.46, "growth_for_these_energies": {"chemical_potentials_from_elements_at_0_K_eV": {"Ga": -1.11, "In": 0.0}, "in_equilibrium_with": ["the phases into which the crystal would decompose, in its place", "elemental In", "solid GaN from the Materials Project"]}}, "ground_state": {"method": "r²SCAN", "program": "our DFT code", "energy_above_hull_meV_per_atom": 55, "magnetic_order": "none"}, "notes_on_the_results": {"notes": ["Its formation energy is below zero at every Fermi level, so either the crystal takes up this defect in bulk, or a competing phase that would limit it isn't listed.", "Aligned by the mean electrostatic potential, HSE06's valence-band top lies 0.54 eV below r²SCAN's, and its conduction-band bottom 0.25 eV above r²SCAN's, whose gap is 1.39 eV with the supercell's settings. Unless it is said below, a deep level stays put while those edges move, so its depth changes by that edge's shift.", "The defect is neutral at every Fermi level, with no level in the gap.", "At a charge of 0, it has 4 N at 1.93 to 1.98 Å, where In had 4 N at 2.09 to 2.13 Å.", "By these energies the crystal can't form from N₂ at 1000 K and 1 bar (−1.03 eV for N), so, of the growths that its competing phases allow, the one that needs the least of that gas is taken, whether or not it is the best. These energies put the crystal 55 meV per atom above its competing phases of other formulas, so it is taken as level with them, which narrows the chemical potentials' range or fixes them.", "With the Fermi level at the valence-band top, the formation energy is 1.70 eV at a charge of +2. By these runs that charge is never stable, and in a larger cell the defect may not keep it.", "No growth is in equilibrium with so unstable a crystal. Its own atoms' chemical potentials are on average 0.06 eV higher than those that are used, and one element's may be several times that, which would shift the formation energies, but not the levels."]}, "run_times": {"this_property": ["Our DFT code, r²SCAN single point (8 atoms, 96 k-points): 4 s on 4 vCPUs (AMD EPYC).", "Our DFT code, HSE06 single point with band energies (8 atoms, 225 k-points, bands at 1 k-point): 77 s on 16 vCPUs (AMD EPYC).", "Our DFT code, r²SCAN single point with band energies (8 atoms, 225 k-points, bands at 4 k-points): 9 s on 4 vCPUs (AMD EPYC).", "Our DFT code, r²SCAN DFPT Γ-point phonons, permittivity and Born charges with their ground state (8 atoms, 240 k-points, 1,080-point k-mesh for the density and further k-points of its own for the field's response): 61 s on 16 vCPUs (AMD EPYC).", "pydefect, finite-size charge corrections, 15 runs: 2 to 3 s each on 4 vCPUs, summing to 32 s.", "Its runs, timed or not, include those on the perfect crystal, and any on an element, but not those behind its hull of competing phases."]}}